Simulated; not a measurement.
{"formula": "AlRuO4", "space_group": "P2_1/c", "property": "electric field gradients and quadrupole couplings", "method": {"name": "r²SCAN", "program": "dft", "known_error": "In our tests on 74 crystals, none a known magnet or with a U, 83 quadrupole couplings lay typically 10% from the measured ones, but small ones can be far off, and in four salts with nearly degenerate d orbitals Fe's Mössbauer splittings were mostly 1.6 to 3 times too large."}, "notes": ["The gradients are for atoms at rest. Vzz is the tensor's principal value of largest size. A coupling is the size of eQVzz/h, for the isotope's tabulated quadrupole moment Q (Stone, IAEA, INDC(NDS)-0833, 2021). A site's number counts its element's sites in the structure's order.", "The gradients are those of the magnetic state, whose order, uneven filling of the orbitals or slight distortion can give a site a gradient or an asymmetry that the structure's symmetry forbids. Where it makes a site's atoms differ, the largest is given. An NQR line leaves out the hyperfine field of that order, which would split it.", "The remaining notes are on the crystal's structure and ground state.", "r²SCAN can choose the wrong magnetic order, or give one to a crystal that really has none."], "caution": "Some of these results are doubtful; see the notes after them.", "structure": {"cell": {"a": 5.343, "b": 4.495, "c": 5.357, "beta": 114.05}, "sites": [["Al", "2a", 0, 0, 0], ["Ru", "2d", 0.5, 0, 0.5], ["O", "4e", 0.1496, 0.1975, 0.3456], ["O", "4e", 0.3424, 0.692, 0.6476]], "relaxed_in": "r²SCAN", "starting_structure": "a calculated one from the Alexandria database"}, "values": {"sites": {"Al": {"Vzz_1e21_V_per_m2": -0.33, "asymmetry": 0.32, "Vzz_axis": "at 49° to its shortest bond (to O)", "isotope": "27Al", "quadrupole_coupling_size_MHz": 1.17, "highest_NQR_line_MHz": 0.345}, "Ru": {"Vzz_1e21_V_per_m2": -5.69, "asymmetry": 0.98, "isotope": "101Ru", "quadrupole_coupling_size_MHz": 63.3, "highest_NQR_line_MHz": 16.8}, "O1": {"Vzz_1e21_V_per_m2": -6.07, "asymmetry": 0.81, "isotope": "17O", "quadrupole_coupling_size_MHz": 3.76, "highest_NQR_line_MHz": 1.03}, "O2": {"Vzz_1e21_V_per_m2": 7.15, "asymmetry": 0.82, "isotope": "17O", "quadrupole_coupling_size_MHz": 4.43, "highest_NQR_line_MHz": 1.21}}}, "ground_state": {"method": "r²SCAN", "program": "dft", "energy_above_hull_meV_per_atom": 7, "magnetic_order": "antiferromagnetic"}, "notes_on_the_results": {"notes": ["By Löwdin's projections, Al's p orbital along the axis of Vzz holds 0.44 electrons, and the two across it 0.42 each on average. These counts move charge from anions to cations, so they compare only between sites with like neighbours, and to about 0.03 electron. So small an imbalance says little about the gradient.", "Where the asymmetry is near 1, Vzz's sign and axis say little.", "The remaining notes are on the crystal's structure and ground state.", "The crystal lies 7 meV per atom above another structure of this formula, one from our own calculations in space group I4_1md.", "Without a U, the gap in r²SCAN of a compound with moments on an open d shell can be several times too narrow.", "The ground state leaves out spin–orbit coupling, which is strong on Ru, and can change or remove the moments, and with them the order and any gap."]}, "run_times": {"this_property": ["r²SCAN single point with electric field gradients (24 atoms, 180 k-points, spin-polarised): 19 s on 16 vCPUs (AMD EPYC).", "r²SCAN single point (24 atoms, 180 k-points, spin-polarised): 25 s on 16 vCPUs (AMD EPYC).", "Together these used 12 vCPU-minutes."]}}